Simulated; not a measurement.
{"formula": "MgCu2Ge", "space_group": "Cmcm", "property": "optical response and colour of a metal", "method": {"name": "r²SCAN", "program": "dft", "known_error": "In our tests on 21 metals, its reflectance near 633 nm missed the measured one by 4 percentage points in the median, but by 19 to 28 in copper, TiN and AuAl₂, and in an earlier test by 38 in VN."}, "notes": ["The spectrum is that of independent particles, without local fields or spin–orbit coupling. The free electrons' damping isn't calculated, but taken as 0.1 eV. The transitions between bands are smeared by 0.1 eV, and their lifetimes, which would smooth peaks and dips, are left out.", "A reflectance is a flat surface's at normal incidence, and the colour is that of its mirror reflection in daylight. They and ε are means over polarisations. The film is free-standing and has that mean ε, and the sunlight is AM1.5G. The sphere is far smaller than the wavelength, and a value for a range is a mean over photon energy.", "r²SCAN puts the filled d bands of Cu too high, so any transitions from them begin too low, in a true metal by some tenths of an eV.", "The lowest plasmon is taken as the first energy at which ε₁ rises through zero with an ε₂ under 2, or under 5 if that zero is sharp. The strongest peak of energy loss can lie far higher. Over 8 eV ε₁ often grazes zero, so the plasmon can be many eV wide, and another zero could have counted. Its energy hasn't been tested against measurement."], "values": {"unscreened_plasma_energy_of_free_electrons_eV": 5.73, "least_unscreened_plasma_energy_over_polarisations_eV": 5.32, "polarisation_of_plasmon_and_onset": "along a", "lowest_plasmon_eV": 15.52, "interband_onset_eV": null, "reflectance_percent": {"450 nm": 51, "550 nm": 62, "633 nm": 63, "650 nm": 63}, "permittivity_at_633_nm": {"ε1": -8.1, "ε2": 21}, "interband_ε2": {"0.5 eV": 63, "0.75 eV": 32, "1 eV": 27, "1.25 eV": 25, "1.5 eV": 23, "2 eV": 21, "3 eV": 11, "5 eV": 6.2}, "plasmonic_quality_−ε1/ε2_at_633_nm": 0.38, "colour_CIELAB": {"L*": 82, "a*": -1, "b*": 10, "C*": 10}, "sunlight_absorbed_by_an_opaque_piece_percent": 35, "daylight_through_a_10_nm_film_percent": 26, "width_of_hyperbolic_range_eV": 0.0, "absorption_of_a_small_sphere_in_water_um2_per_um3": {"400 to 700 nm": 19, "700 to 1350 nm": 4.9}, "mean_interband_ε2_from_800_to_2500_nm": 31}, "structure": {"cell": {"a": 3.909, "b": 9.165, "c": 6.707}, "sites": [["Mg", "4c", 0, 0.0608, 0.25], ["Cu", "8f", 0, 0.3648, 0.0621], ["Ge", "4c", 0, 0.7688, 0.25]], "relaxed_in": "r²SCAN", "starting_structure": "a calculated one from the Alexandria database"}, "ground_state": {"method": "r²SCAN", "program": "dft", "energy_above_hull_meV_per_atom": 109, "magnetic_order": "none"}, "notes_on_the_results": {"notes": ["The free electrons' plasma energy is 5.73 eV (6.3 along a, 5.5 along b and 5.3 along c). The plasmon is given for light polarised along a, where the crystal conducts best. That polarisation's ε₁ first rises through zero at 2.48 eV, but with an ε₂ of 9.6 that is too damped to count as a plasmon. The lowest zero that is sharp, or has little loss, is the plasmon at 15.52 eV.", "For light polarised along a, the ε₂ of the transitions between bands is already over 1 at 0.3 eV, the lowest energy that is looked at, so no onset is given. A clear window, in which it stays under 1 just above the plasmon, is looked for only where the plasmon lies under 5 eV.", "At 633 nm, depending on the polarisation, it reflects 60% along a, 63% along b and 66% along c, a contrast of 6 points.", "The absorption of a small sphere of it in water has no strong, clear peak between 0.5 and 5 eV, but rises to 82 μm² per μm³ by 5 eV. The sphere's plasmon needs ε₁ near −3.5 and a small ε₂.", "From 2.48 eV to 3.51 eV, ε₁ is negative for one polarisation and positive for another. But to count as hyperbolic it has to be larger in size than ε₂ in both, and no such range is 0.05 eV wide. Within that stretch it comes nearest at 3.12 eV, where ε is 2.8 + 14i along a, −3.4 + 10i along b and −2.4 + 10i along c."]}, "run_times": {"this_property": ["r²SCAN single point with independent-particle optics (8 atoms, 540 k-points, 270-point k-mesh for the optics, 102 bands, k·p interpolation between the k-points): 58 s on 4 vCPUs (AMD EPYC)."]}}